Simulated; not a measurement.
{"formula": "Ti2Nb6Ru", "space_group": "C2/m", "property": "optical response and colour of a metal", "method": {"name": "r²SCAN", "program": "dft", "known_error": "In our tests on 21 metals, its reflectance near 633 nm missed the measured one by 4 percentage points in the median, but by 19 to 28 in copper, TiN and AuAl₂, and in an earlier test by 38 in VN."}, "notes": ["The spectrum is that of independent particles, without local fields or spin–orbit coupling. The free electrons' damping isn't calculated, but taken as 0.1 eV. The transitions between bands are smeared by 0.1 eV, and their lifetimes, which would smooth peaks and dips, are left out.", "A reflectance is a flat surface's at normal incidence, and the colour is that of its mirror reflection in daylight. They and ε are means over polarisations. The film is free-standing and has that mean ε, and the sunlight is AM1.5G. The sphere is far smaller than the wavelength, and a value for a range is a mean over photon energy.", "The lowest plasmon is taken as the first energy at which ε₁ rises through zero with an ε₂ under 2, or under 5 if that zero is sharp. The strongest peak of energy loss can lie far higher. Over 8 eV ε₁ often grazes zero, so the plasmon can be many eV wide, and another zero could have counted. Its energy hasn't been tested against measurement."], "structure": {"cell": {"a": 13.497, "b": 4.682, "c": 5.304, "beta": 112.86}, "sites": [["Ti", "4i", 0.1057, 0, 0.6879], ["Nb", "4i", 0.2213, 0, 0.3274], ["Nb", "4i", 0.3332, 0, 0.0007], ["Nb", "4i", 0.4473, 0, 0.6707], ["Ru", "2a", 0, 0, 0]], "relaxed_in": "r²SCAN", "starting_structure": "a calculated one from the Alexandria database"}, "values": {"unscreened_plasma_energy_of_free_electrons_eV": 4.32, "least_unscreened_plasma_energy_over_polarisations_eV": 4.02, "polarisation_of_plasmon_and_onset": "in the direction in which the crystal conducts best", "lowest_plasmon_eV": 10.74, "interband_onset_eV": null, "reflectance_percent": {"450 nm": 58, "550 nm": 63, "633 nm": 63, "650 nm": 62}, "permittivity_at_633_nm": {"ε1": -4.5, "ε2": 29}, "interband_ε2": {"0.5 eV": 178, "0.75 eV": 83, "1 eV": 46, "1.25 eV": 36, "1.5 eV": 30, "2 eV": 29, "3 eV": 18, "5 eV": 15}, "plasmonic_quality_−ε1/ε2_at_633_nm": 0.16, "colour_CIELAB": {"L*": 83, "a*": -1, "b*": 4, "C*": 4}, "sunlight_absorbed_by_an_opaque_piece_percent": 32, "daylight_through_a_10_nm_film_percent": 16, "width_of_hyperbolic_range_eV": 0.0, "absorption_of_a_small_sphere_in_water_um2_per_um3": {"400 to 700 nm": 12, "700 to 1350 nm": 3.8}, "mean_interband_ε2_from_800_to_2500_nm": 64}, "ground_state": {"method": "r²SCAN", "program": "dft", "energy_above_hull_meV_per_atom": 70, "magnetic_order": "none"}, "notes_on_the_results": {"notes": ["The free electrons' plasma energy is 4.32 eV (4.8 at 4° from a, 4.1 along b and 4.0 nearly perpendicular to the ab plane). The plasmon is given for light polarised in the direction in which the crystal conducts best. With the transitions between bands, the lowest plasmon lies at 10.74 eV, where that polarisation's ε₁ rises through zero and ε₂, with the free electrons' part, is 1.3.", "For light polarised in the direction in which the crystal conducts best, the ε₂ of the transitions between bands is already over 1 at 0.3 eV, the lowest energy that is looked at, so no onset is given. A clear window, in which it stays under 1 just above the plasmon, is looked for only where the plasmon lies under 5 eV.", "At 633 nm, depending on the polarisation, the reflectance runs from 61 to 64%, a contrast of 3 points.", "The absorption of a small sphere of it in water has no strong, clear peak between 0.5 and 5 eV, but rises to 33 μm² per μm³ by 5 eV. The sphere's plasmon needs ε₁ near −3.5 and a small ε₂.", "From 3.61 eV to 3.81 eV, ε₁ is negative for one polarisation and positive for another. But to count as hyperbolic it has to be larger in size than ε₂ in both, and no such range is 0.05 eV wide. Within that stretch it comes nearest at 3.72 eV, where ε is −2.2 + 17i at 4° from c and 0.44 + 17i along b."]}, "run_times": {"this_property": ["r²SCAN single point with independent-particle optics (9 atoms, 384 k-points, 153 bands, k·p interpolation between the k-points): 2.3 min on 4 vCPUs (AMD EPYC)."]}}